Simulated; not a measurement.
{"formula": "Y6NiSe3S2", "space_group": "C2/m", "property": "band gap", "method": {"name": "HSE06, without phonons or spin–orbit coupling", "program": "dft", "known_error": "In our tests HSE06 closed several narrow gaps, of up to 0.3 eV, and an optical one of 0.75 eV. A zero can also be false where the real crystal has a lower symmetry."}, "notes": ["The calculation keeps the crystal's symmetry, so it could miss a gap that needs orbitals or charges to order, or atoms to pair."], "values": {"band_gap_eV": 0.0}, "structure": {"cell": {"a": 6.948, "b": 12.026, "c": 7.012, "beta": 109.49}, "sites": [["Y", "4i", 0.2424, 0, 0.769], ["Y", "8j", 0.2337, 0.1589, 0.2276], ["Ni", "2a", 0, 0, 0], ["Se", "2d", 0, 0.5, 0.5], ["Se", "4h", 0, 0.1741, 0.5], ["S", "4g", 0, 0.3341, 0]], "relaxed_in": "r²SCAN", "starting_structure": "a calculated one from the Alexandria database"}, "ground_state": {"method": "r²SCAN", "program": "dft", "energy_above_hull_meV_per_atom": 0, "band_gap_eV": 0.0, "magnetic_order": "none"}, "run_times": {"this_property": ["HSE06 single point with band energies (12 atoms, 63 k-points, bands at 11 k-points): 42 s on 16 vCPUs (AMD EPYC).", "HSE06 single point (12 atoms, 63 k-points): 38 s on 16 vCPUs (AMD EPYC).", "Together these used 21 vCPU-minutes."]}}